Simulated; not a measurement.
{"formula": "Ba5Ti4TaO15", "space_group": "Cmmm", "property": "band gap", "method": {"name": "HSE06, without phonons or spin–orbit coupling", "program": "dft", "known_error": "In our tests HSE06 left no gap in two magnets that are measured to have one of about 1 eV or more."}, "notes": ["The calculation keeps the crystal's symmetry, so it could miss a gap that needs orbitals or charges to order, or atoms to pair.", "The remaining notes are on the crystal's structure and ground state.", "r²SCAN+U can choose the wrong magnetic order, or give one to a crystal that really has none."], "caution": "The crystal's structure or ground state is in some doubt; see the notes after the results.", "values": {"band_gap_eV": 0.0, "sizes_of_the_largest_moments_within_atomic_spheres_μB": {"Ti": 0.27}}, "structure": {"cell": {"a": 5.705, "b": 28.545, "c": 4.016}, "sites": [["Ba", "2a", 0, 0, 0], ["Ba", "4i", 0, 0.2007, 0], ["Ba", "4i", 0, 0.3969, 0], ["Ti", "4j", 0, 0.1037, 0.5], ["Ti", "4j", 0, 0.2981, 0.5], ["Ta", "2c", 0.5, 0, 0.5], ["O", "2b", 0.5, 0, 0], ["O", "4f", 0.25, 0.25, 0.5], ["O", "4i", 0, 0.0994, 0], ["O", "4i", 0, 0.2999, 0], ["O", "8q", 0.2463, 0.4509, 0.5], ["O", "8q", 0.246, 0.1492, 0.5]], "relaxed_in": "r²SCAN+U (U = 1.4 eV on Ti)", "starting_structure": "a guess, made by putting other elements into another crystal's structure, and relaxing or resizing it with learned potentials"}, "ground_state": {"method": "r²SCAN+U", "program": "dft", "energy_above_hull_meV_per_atom": 3, "band_gap_eV": 0.0, "band_gap_with_spin_orbit_eV": 0.0, "magnetic_order": "ferromagnetic", "kind_of_order_is_decided_in_this_method": false}, "notes_on_the_results": {"notes": ["It isn't counted as a half-metal in HSE06: the minority spin has a gap of 3.75 eV, but the Fermi level lies at or beyond its upper edge.", "The remaining notes are on the crystal's structure and ground state.", "The magnetic order is undecided, since the lowest states are too close to rank with confidence.", "The ground state's Fermi level lies about 0.6 eV above a gap of about 2.3 eV, with 1 electron between them for every 25 atoms.", "The crystal comes out as a metal with its U, which suits insulators: a U favours moments, and an order of charges or orbitals that would open a gap can be missed."]}, "run_times": {"this_property": ["HSE06 single point with band energies (25 atoms, 50 k-points, bands at 8 k-points, spin-polarised): 2.8 min on 16 vCPUs (AMD EPYC).", "HSE06 single point with band energies (25 atoms, 50 k-points, bands at 8 k-points, spin-polarised): 88 s on 32 vCPUs (AMD EPYC).", "PBEsol+U single point, 2 runs (25 atoms, 12 k-points, spin-polarised): 14 s each on 4 vCPUs (AMD EPYC).", "PBEsol+U search for the lowest filling of the orbitals (25 atoms, 12 k-points, spin-polarised, light settings): 72 s on 4 vCPUs (AMD EPYC).", "Together these used 99 vCPU-minutes."]}}